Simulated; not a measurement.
{"formula": "IrAsTe", "space_group": "P2_13", "property": "phonon spectrum", "method": {"name": "harmonic phonons by finite displacements in r²SCAN", "program": "The DFT code for the forces and phonopy 4.13 for the interpolation, with our own scripts for the force constants and sums", "known_error": "In our tests of r²SCAN on insulators without moments, the highest optical frequency at Γ, without any longitudinal shift, was typically 1.3% from the measured one (91 crystals) and the entropy at 298 K 1.2% (62), with nine in ten within about 6 and 4%, but one soft polar mode was 30% too low."}, "notes": ["The force constants are from frozen waves at 4 distinct wavevectors, on a superlattice that is at least 12 Å across.", "The LO–TO splitting is from Born charges and ε∞ found by perturbation theory with r²SCAN.", "The optical frequencies at Γ are without the shift of the longitudinal modes.", "The sums over the modes are given whether or not the crystal survives to each temperature, and leave out anharmonicity and thermal expansion.", "An instability between the calculated wavevectors could be missed, as could a weak one to a uniform strain.", "The Debye temperature is that of a Debye spectrum with the same mean frequency, and can lie far from the usual one, which rests on the sound waves.", "The dispersion's lines are in the reciprocal axes of the conventional cell, and run from Γ up to the wave that doubles the primitive cell. A point with * is interpolated, which is least sure for the lowest branches, and can make a real mode imaginary. At ζ = 0 the longitudinal modes have their shift for that direction.", "The values leave out spin–orbit coupling."], "caution": "The crystal's structure or ground state is in some doubt; see the notes after the results.", "structure": {"cell": {"a": 6.204}, "sites": [["Ir", "4a", 0.0111, 0.0111, 0.0111], ["As", "4a", 0.6221, 0.6221, 0.6221], ["Te", "4a", 0.3784, 0.3784, 0.3784]], "relaxed_in": "r²SCAN", "starting_structure": "a calculated one from the Materials Project"}, "values": {"has_imaginary_modes": false, "highest_frequency_cm-1": 261, "optical_frequencies_at_gamma_cm-1": [105, 109, 109, 109, 122, 122, 153, 153, 153, 162, 165, 165, 165, 181, 181, 188, 188, 188, 202, 202, 202, 225, 225, 229, 231, 231, 231, 238, 238, 238, 251, 251, 251], "highest_longitudinal_frequency_at_gamma_cm-1": 256, "frequencies_at_zone_boundary_cm-1": {"X": [71, 71, 73, 73, 124, 124, 129, 129, 134, 134, 136, 136, 146, 146, 156, 156, 187, 187, 192, 192, 194, 194, 202, 202, 223, 223, 226, 226, 236, 236, 245, 245, 246, 246, 254, 254], "M": [99, 99, 100, 100, 113, 113, 113, 113, 131, 131, 140, 140, 148, 148, 148, 148, 185, 185, 185, 185, 197, 197, 203, 203, 225, 225, 225, 225, 236, 236, 246, 246, 253, 253, 258, 258], "R": [113, 113, 113, 113, 115, 115, 115, 115, 120, 120, 120, 120, 160, 160, 160, 160, 176, 176, 176, 176, 201, 201, 201, 201, 228, 228, 228, 228, 239, 239, 239, 239, 260, 260, 260, 260]}, "dispersion_cm-1": {"(ζ, 0, 0)": {"ζ = 0": [0, 0, 0, 105, 109, 109, 110, 122, 122, 153, 153, 154, 162, 165, 165, 168, 181, 181, 188, 188, 189, 202, 202, 204, 225, 225, 229, 231, 231, 232, 238, 238, 248, 251, 251, 256], "ζ = 1/4*": [37, 38, 70, 99, 100, 116, 119, 121, 125, 147, 147, 150, 155, 157, 161, 161, 185, 187, 188, 191, 191, 198, 202, 203, 223, 224, 226, 231, 231, 239, 240, 241, 247, 249, 252, 255], "ζ = 1/2": [71, 71, 73, 73, 124, 124, 129, 129, 134, 134, 136, 136, 146, 146, 156, 156, 187, 187, 192, 192, 194, 194, 202, 202, 223, 223, 226, 226, 236, 236, 245, 245, 246, 246, 254, 254]}, "(ζ, ζ, 0)": {"ζ = 0": [0, 0, 0, 105, 109, 109, 110, 122, 122, 153, 153, 154, 162, 165, 165, 168, 181, 181, 188, 188, 189, 202, 202, 204, 225, 225, 229, 231, 231, 232, 238, 238, 248, 251, 251, 256], "ζ = 1/4*": [54, 63, 89, 102, 107, 110, 116, 120, 131, 140, 141, 146, 150, 154, 156, 159, 184, 186, 190, 191, 194, 196, 202, 203, 222, 223, 226, 230, 235, 238, 240, 245, 248, 249, 255, 256], "ζ = 1/2": [99, 99, 100, 100, 113, 113, 113, 113, 131, 131, 140, 140, 148, 148, 148, 148, 185, 185, 185, 185, 197, 197, 203, 203, 225, 225, 225, 225, 236, 236, 246, 246, 253, 253, 258, 258]}, "(ζ, ζ, ζ)": {"ζ = 0": [0, 0, 0, 105, 109, 109, 110, 122, 122, 153, 153, 154, 162, 165, 165, 168, 181, 181, 188, 188, 189, 202, 202, 204, 225, 225, 229, 231, 231, 232, 238, 238, 248, 251, 251, 256], "ζ = 1/4*": [71, 72, 102, 104, 112, 113, 118, 119, 122, 136, 139, 141, 148, 151, 155, 158, 182, 184, 188, 189, 196, 196, 203, 204, 222, 224, 228, 230, 234, 237, 243, 245, 250, 252, 256, 257], "ζ = 1/2": [113, 113, 113, 113, 115, 115, 115, 115, 120, 120, 120, 120, 160, 160, 160, 160, 176, 176, 176, 176, 201, 201, 201, 201, 228, 228, 228, 228, 239, 239, 239, 239, 260, 260, 260, 260]}}, "density_of_states": {"bin_width_cm-1": 20, "percent_of_modes": [0, 0, 1, 2, 5, 10, 12, 13, 1, 16, 6, 17, 16, 0]}, "mean_frequency_cm-1": 177, "mean_frequency_by_element_cm-1": {"Ir": 148, "As": 214, "Te": 169}, "debye_temperature_of_the_mean_frequency_K": 340, "widest_gap_cm-1": 18, "branch_groups": [{"branches": 16, "range_cm-1": [0, 168], "kinetic_energy_percent": {"Ir": 54, "Te": 33, "As": 14}}, {"branches": 8, "range_cm-1": [176, 204], "kinetic_energy_percent": {"Te": 65, "Ir": 26}}, {"branches": 12, "range_cm-1": [222, 261], "kinetic_energy_percent": {"As": 75, "Te": 13, "Ir": 11}}], "zero_point_energy_meV_per_atom": 32.9, "vibrational_free_energy_meV_per_atom": {"50 K": 33, "100 K": 30, "200 K": 13, "298 K": -14, "600 K": -141, "1000 K": -368}, "vibrational_entropy_J_per_K_mol_atoms": {"50 K": 2.1, "100 K": 9.2, "200 K": 22.1, "298 K": 31.2, "600 K": 48.0, "1000 K": 60.6}, "isochoric_heat_capacity_J_per_K_mol_atoms": {"50 K": 5.6, "100 K": 15.0, "200 K": 21.6, "298 K": 23.4, "600 K": 24.5, "1000 K": 24.8}, "isochoric_specific_heat_at_298_K_J_per_g_K": 0.178, "mean_on_site_force_constant_N_per_m": {"Ir": 273, "As": 214, "Te": 232}, "rms_displacement_along_one_axis_at_298_K_Å": {"Ir": 0.052, "As": 0.058, "Te": 0.056}, "rms_displacement_along_one_axis_at_0_K_Å": {"Ir": 0.026, "As": 0.034, "Te": 0.03}}, "ground_state": {"method": "r²SCAN", "program": "dft", "energy_above_hull_meV_per_atom": 0, "magnetic_order": "none"}, "notes_on_the_results": {"notes": ["The zone's boundary is listed only where a wave doubles the cell. The softest mode there has 49% of its kinetic energy on Ir, 34% on Te and 18% on As, and moves the atoms mostly across the wavevector.", "The remaining notes are on the crystal's structure and ground state.", "Without spin–orbit coupling, a narrow gap in r²SCAN of a compound of Sb, Te, Hg or Tl can be too wide as well as too narrow."]}, "run_times": {"this_property": ["r²SCAN single point (12 atoms, 128 k-points): 14 s on 4 vCPUs (AMD EPYC).", "r²SCAN single point, 27 runs: from 11 s (12 atoms, 128 k-points) to 40 s (24 atoms, 64 k-points) on 16 vCPUs, summing to 13 min.", "r²SCAN DFPT permittivity and Born charges with their ground state (12 atoms, 54 k-points, further k-points of its own for the field's response): 15 s on 16 vCPUs (AMD EPYC).", "phonopy, phonon spectrum and thermal properties from given force constants (12 atoms): 2 s on 4 vCPUs (AMD EPYC).", "phonopy, phonon density of states from given force constants (12 atoms): 1 s on 4 vCPUs (AMD EPYC).", "phonopy, phonon dispersion from given force constants (12 atoms): 2 s on 4 vCPUs (AMD EPYC).", "Together these used 3.5 vCPU-hours."]}}